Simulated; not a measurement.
{"formula": "MnO2", "space_group": "R-3m", "property": "magnetic ground state among collinear orders", "method": {"name": "r²SCAN+U+rVV10 (U = 1.7 eV on Mn)", "program": "dft", "known_error": "On oxides and halides with a U in our tests, it told rightly whether a magnet has a net moment or is an antiferromagnet in 158 of 184, missed measured ordered moments by 0.3 μB on average, and gave an order to 10 of 11 that really have none. Its competing phases and elements may have used any of our builds. Put on one zero, their energies agreed within 0.13 meV per atom in nine of ten, but about one magnetic run in fifty ended in another state."}, "notes": ["The moments are spins alone, and a site's is that within a sphere whose radius is about 0.4 of its atom's shortest bond.", "A label such as O1 counts that element's sites, in the structure's order.", "In our tests on oxides, the gap in r²SCAN with a U missed measured ones by 0.5 eV on average, and was about as often too wide as too narrow."], "caution": "Some of these results are doubtful; see the notes after them.", "structure": {"cell": {"a": 2.863, "c": 26.515}, "sites": [["Mn", "6c", 0, 0, 0.0835], ["O", "6c", 0, 0, 0.2142], ["O", "6c", 0, 0, 0.3811]], "relaxed_in": "r²SCAN+U+rVV10 (U = 1.7 eV on Mn)", "starting_structure": "a calculated one from the Open Quantum Materials Database"}, "values": {"magnetic_order": "ferromagnetic", "kind_of_order_is_decided_in_this_method": false, "net_moment_μB_per_formula_unit": 3.0, "magnetisation_T": 1.11, "site_moments_μB": {"Mn": 2.7, "O1": -0.05, "O2": -0.05}, "list_of_orders": [{"order": "spins opposed in none of the Mn–Mn pairs at 2.86 Å, none at 4.43 Å and all at 4.71 Å", "energy_meV_per_magnetic_atom": 0.0}, {"order": "parallel spins", "energy_meV_per_magnetic_atom": 0}, {"order": "spins opposed in none of the Mn–Mn pairs at 2.86 Å, all at 4.43 Å and all at 4.71 Å", "energy_meV_per_magnetic_atom": 0.6}, {"order": "spins opposed in none of the Mn–Mn pairs at 2.86 Å, all at 4.43 Å and none at 4.71 Å", "energy_meV_per_magnetic_atom": 0.6}]}, "measured": ["Measured on MnO2 (P42/mnm): ordered moment 2.34 μB (for Mn).", "Measured on MnO2 (rutile, P42/mnm): ordered moment 2.34 μB (for Mn, neutron scattering)."], "ground_state": {"method": "r²SCAN+U+rVV10", "program": "dft", "energy_above_hull_meV_per_atom": 73}, "notes_on_the_results": {"notes": ["By their coarse meshes of k-points, the list's energies can be several meV off.", "The crystal's relaxation began in space group P-1 with 6 atoms in the primitive cell, and ended within 0.03 Å of the higher symmetry of space group R-3m.", "The crystal lies 73 meV per atom above another structure of this formula, a measured one (COD 1514234) in space group P4_2/mnm.", "The magnetic order is undecided, since the lowest states are too close to rank with confidence. One of them has opposed spins and no net moment, and the values are for another.", "This is the lowest state found from 15 collinear starts. The list's distances and energies, per Mn, are from rougher runs with fewer k-points, on the structure relaxed from parallel spins. With the two compared states relaxed and with the full k-points, the best other state lies within 0.1 meV per Mn of it. The gap depends on the order: in r²SCAN+U+rVV10 and on the same k-points, another state, with opposed spins and no net moment, has a gap that is 0.14 eV wider. In the rougher runs, an opposed order at +0.6 meV per Mn has a gap in r²SCAN+U+rVV10 that is 0.30 eV wider than parallel spins'. The list leaves out further states, from +25 up."]}}